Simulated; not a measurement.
{"fragment": "BHF2", "formula": "BHF2", "face": "Mo(111)", "about": "Part of a network of reactions for the thermal atomic layer deposition of Mo on itself. The slab was cut from the crystal at rev-vdW-DF2's lattice (a = 3.149 Å), and is 9.7 Å thick, with its lowest 50% of atoms held. In rev-vdW-DF2 its surface energy is 8% above that of the lowest face that was tried, (110). In rev-vdW-DF2's tests of this slab with Cl, CO and an adatom, a finer k-mesh than the energies' moved an energy of adsorption by up to 0.03 eV (1.5%), a wider cell (where the site was the same) by 0.010 eV (0.6%), and more held layers by 0.06 eV (3.7%), where the percentages are of those energies' mean size.", "method": "Plane-wave PAW DFT. rev-vdW-DF2 made the structures and vibrations, from starts that learned potentials proposed, and r²SCAN+rVV10, optB88-vdW and RPBE are single points on those structures. optB88-vdW is close kin to rev-vdW-DF2, so their agreement shows little, and RPBE has no dispersion, so it binds large fragments too weakly. A star marks what is adsorbed. Each fragment is alone in its cell on a clean face, where a film that grows is crowded and rough. Energies are electronic, with no zero-point energy unless they say so. The slab is Mo84, with its lowest 42 atoms held, in a cell of 1.20 nm² by 25 Å, with a dipole correction. Its k-mesh is 2×2 shifted for structures and 3×3 shifted for energies, which are extrapolated from a Gaussian smearing of 0.2 eV. Each energy had a search for lower electronic states. rev-vdW-DF2's also tested for a magnet, and the other methods have spin only where it found one. Free molecules and solids were relaxed in rev-vdW-DF2 too, in cells and meshes of their own, and each method has one cutoff for them and the slab. Atoms count as bonded within 1.22 times the sum of their covalent radii plus 0.1 Å, and hollows of different stacking aren't told apart. Wavenumbers are with the slab held still, so by the reduced mass the stretch of a bond to one of its atoms is too low, by up to about half where that atom is much the lighter.", "search": "The learned potential PET-MAD relaxed 112 starts, which were made by docking it at random sites. It then tried 64 changes to the lowest. Another learned potential relaxed 144 more starts. DFT relaxed 5 of the proposed structures.", "known_errors": ["Against 9 binding energies of H, O and small molecules on Ru, Rh and Ir, derived from measurements, the mean absolute error was 0.33 eV (29% of the mean size) in rev-vdW-DF2, 0.49 (43%) in r²SCAN+rVV10, 0.33 (29%) in optB88-vdW and 0.29 (25%) in RPBE. In rev-vdW-DF2, all of them were too strong. RPBE's error is mostly that of NH₃ and two alkanes, which it binds too weakly or not at all. In rev-vdW-DF2, 7 differences between them of over 0.2 eV (0.61 on average) were 25% off, and 100% had the right sign. So rev-vdW-DF2 missed our pass mark (0.2 eV and 25%, with differences under 50% off and 85% right in sign). Trends between faces are barely tested. No measured case had a halogen, a precursor or a large ligand, or was on Mo or a compound.", "A random 75 early fragments were searched again, about three times as hard and from another seed. In rev-vdW-DF2 that found a state over 0.1 eV lower (3% of a mean formation energy) in 6 of them, by at most 0.8 eV. The larger ones among them had had about 50 to 65 starts on PET-MAD, where later ones have 112."], "adsorption_energy_eV": {"reaction": "BHF2(g) → BHF2*", "rev-vdW-DF2": -1.18, "r²SCAN+rVV10": -1.45, "optB88-vdW": -1.19, "RPBE": -0.6, "range": "0.85 eV, 77% of their mean size (0.27 eV without RPBE)", "signs": "agree"}, "formation_energy_eV": {"reaction": "2 HF(g) + BH3(g) → BHF2* + 2 H2(g)", "rev-vdW-DF2": -4.13, "r²SCAN+rVV10": -4.46, "optB88-vdW": -4.2, "RPBE": -3.32, "range": "1.14 eV, 28% of their mean size (0.33 eV without RPBE)", "signs": "agree"}, "desorption": {"about": "Whole, by detailed balance with an ideal gas, assuming that every collision sticks with no barrier, on 15 sites a nm². It may react sooner. The adsorbate's atoms vibrate harmonically on a rigid slab, with imaginary modes and those under 50 cm⁻¹ raised to that, which understates the entropy of what is loosely bound.", "°C": [200, 300, 400], "rev-vdW-DF2_zero_point_change_on_adsorbing_eV": -0.03, "free_energy_of_adsorption_at_10_Pa_eV": {"rev-vdW-DF2": [0.03, 0.28, 0.53], "r²SCAN+rVV10": [-0.24, 0.01, 0.26], "optB88-vdW": [0.02, 0.27, 0.52], "RPBE": [0.61, 0.86, 1.11]}, "log10_rate_constant_per_s": {"rev-vdW-DF2": [4.4, 6.5, 7.9], "r²SCAN+rVV10": [1.5, 4.1, 5.9], "optB88-vdW": [4.2, 6.4, 7.9], "RPBE": [10.5, 11.6, 12.3], "range": [9.0, 7.5, 6.4], "range_without_RPBE": [2.9, 2.4, 2.0]}}, "in_rev-vdW-DF2": {"bonded": "F to 1 Mo (×2); B to 2 Mo; H to 1 Mo", "bonds_to_the_slab_Å": {"F1–Mo(s)": [2.35], "B2–Mo(s)": [2.29, 2.61], "H3–Mo(s)": [2.02], "F4–Mo(s)": [2.34]}, "own_bonds_Å": {"F1–B2": 1.46, "B2–H3": 1.3, "B2–F4": 1.46}, "bader_charge_e": -0.82, "bader_charges_e": {"F1": -0.83, "B2": 1.4, "H3": -0.56, "F4": -0.83}, "work_function_eV": {"clean": 4.27, "with_it": 4.5}, "d_band_centre_of_the_bonded_atoms_when_clean_eV": -0.12, "largest_move_of_a_slab_atom_Å": 0.12, "wavenumbers_cm-1": "84 117 149 192 217 397 461 792 798 894 1235 1806", "poses_and_their_eV_above_it_on_the_structures_mesh": [["F to 1 Mo (×2); B to 2 Mo; H to 1 Mo", 0.0], ["F to 1 Mo (×2); B to 3 Mo; H to 1 Mo", 0.11], ["F to 1 Mo (×2); B to 2 Mo; H to 1 Mo", 0.12]], "structure_Å": "F1 0.00 0.00 2.01; B2 -0.86 -1.03 1.43; H3 -2.07 -0.80 1.85; F4 -0.44 -2.30 2.01; Mo(s) 1.02 0.84 0.07; Mo(s) -0.61 -1.08 -0.84; Mo(s) -3.06 -0.60 0.10; Mo(s) 0.20 -3.46 0.08"}, "run_times": ["a search for a fragment's poses with the learned potential PET-MAD (88 atoms): 379 s on 16 vCPUs (AMD EPYC).", "relaxations with a learned potential, and not DFT (88 atoms): 21 s on one shared H100.", "rev-vdW-DF2 relaxation of a slab, 6 runs (84 to 88 atoms): 71 to 287 s each on 16 vCPUs (AMD EPYC, Intel Xeon).", "rev-vdW-DF2 single point on a slab, with a search for lower electronic states, 3 runs (84 to 88 atoms): 55 to 929 s each on 16 vCPUs (AMD EPYC, Intel Xeon).", "r²SCAN+rVV10 single point on a slab, with a search for lower electronic states, 2 runs (84 to 88 atoms): 183 to 733 s each on 16 vCPUs (AMD EPYC, Intel Xeon).", "optB88-vdW single point on a slab, with a search for lower electronic states, 2 runs (84 to 88 atoms): 81 to 284 s each on 16 vCPUs (Intel Xeon).", "RPBE single point on a slab, with a search for lower electronic states, 2 runs (84 to 88 atoms): 84 to 168 s each on 16 vCPUs (AMD EPYC, Intel Xeon).", "rev-vdW-DF2 force constants of an adsorbate by finite differences in the DFT code (88 atoms): 582 s on 16 vCPUs (AMD EPYC)."]}